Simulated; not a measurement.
{"formula": "RbCrAs2O7", "space_group": "P-1", "property": "relaxed structure and formation energy", "method": {"name": "r²SCAN+U (U = 1 eV on Cr)", "program": "dft", "known_error": "On oxides and halides with a U in our tests, it missed measured formation enthalpies by 0.03 eV per atom and volumes by 1% on average. Its competing phases and elements may have used any of our builds. Put on one zero, their energies agreed within 0.13 meV per atom in nine of ten, but about one magnetic run in fifty ended in another state."}, "notes": ["A learned potential took the relaxation's first steps, and DFT finished it. No distortion of lower symmetry was looked for, except any that an order of spins or orbitals brings, so the crystal may be unstable against one.", "The hull is built from a list of measured and predicted phases of these elements, in the same method. Most of those were relaxed by a learned potential and then loosely by DFT, which in a few left the potential's cell as it was.", "The energies of the metals with a U, and of O₂, F₂ and Cl₂, each have a shift that is fitted to measured formation enthalpies.", "A label such as Rb1 counts that element's sites, in the structure's order.", "The formation energy is relative to bcc Rb, Cr's fitted energy, black As (not its usual form) and O₂'s fitted energy.", "Our list of phases has no other structure of this formula, so none was compared.", "In our tests on oxides, the gap in r²SCAN with a U missed measured ones by 0.5 eV on average, and was about as often too wide as too narrow.", "r²SCAN+U can choose the wrong magnetic order, or give one to a crystal that really has none."], "values": {"formation_energy_eV_per_atom": -1.826, "energy_above_hull_meV_per_atom": 0, "band_gap_eV": 3.28, "gap_is_direct": false, "least_direct_gap_eV": 3.3, "density_g_per_cm3": 4.17, "volume_Å3_per_atom": 14.46, "magnetic_order": "antiferromagnetic", "kind_of_order_is_decided_in_this_method": true, "net_moment_μB_per_formula_unit": 0.0, "dimensions_of_bonding": 3, "is_polar": false, "nearest_neighbours_Å": {"As–O": 1.66, "Cr–O": 1.97, "Rb–O": 2.86}, "neighbours": {"Rb1": "10 O at 2.89 to 3.28 Å", "Rb2": "8 O at 2.86 to 3.35 Å [4 more O at 3.81 to 3.91 Å]", "Cr": "6 O at 1.97 to 2.00 Å [CrO₆ octahedron, angles 85 to 92°]", "As1 and As2": "4 O at 1.66 to 1.78 Å [AsO₄ tetrahedron, angles 103 to 118°]", "O1": "1 As at 1.67 Å, 1 Cr at 1.98 Å (As–O–Cr 133°) and 2 Rb at 2.86 and 3.28 Å", "O2, O4, O6 and O7": "1 As at 1.66 to 1.68 Å, 1 Cr at 1.97 to 2.00 Å (As–O–Cr 127 to 146°) and 1 Rb at 2.89 to 2.94 Å", "O3": "2 As at 1.77 and 1.78 Å (119° apart) and 1 Rb at 3.35 Å", "O5": "1 As at 1.68 Å, 1 Cr at 1.99 Å (As–O–Cr 130°) and 2 Rb at 3.08 and 3.22 Å"}, "shortest_distances_of_other_pairs_Å": {"Rb–As": 3.53, "Rb–Cr": 3.79}, "lowest_mixture_of_other_formulas": [{"formula": "CrAsO4", "space_group": "Pbcn", "share_of_atoms": 0.545, "formation_energy_eV_per_atom": -1.836, "structure_is_from": "our own calculations"}, {"formula": "RbAsO3", "space_group": "P2_1/c", "share_of_atoms": 0.455, "formation_energy_eV_per_atom": -1.754, "structure_is_from": "Alexandria"}], "energy_above_that_mixture_meV_per_atom": -28}, "structure": {"cell": {"a": 6.376, "b": 6.478, "c": 8.287, "alpha": 96.21, "beta": 103.9, "gamma": 103.54}, "sites": [["Rb", "1a", 0, 0, 0], ["Rb", "1b", 0, 0, 0.5], ["Cr", "2i", 0.3771, 0.6874, 0.2276], ["As", "2i", 0.1754, 0.4686, 0.8116], ["As", "2i", 0.4896, 0.2461, 0.3345], ["O", "2i", 0.0879, 0.6829, 0.2767], ["O", "2i", 0.2165, 0.648, 0.983], ["O", "2i", 0.2298, 0.6228, 0.6536], ["O", "2i", 0.3216, 0.3747, 0.2213], ["O", "2i", 0.3302, 0.2917, 0.8231], ["O", "2i", 0.4298, 1.0015, 0.222], ["O", "2i", 0.458, 0.2482, 0.5286]], "relaxed_in": "r²SCAN+U (U = 1 eV on Cr)", "before_relaxation": {"source": "a guess, made by putting other elements into another crystal's structure, and relaxing or resizing it with learned potentials", "space_group": "P-1", "cell": {"a": 6.433, "b": 6.533, "c": 8.405, "alpha": 96.53, "beta": 103.97, "gamma": 103.14}, "sites": [["Rb", "1a", 0, 0, 0], ["Rb", "1b", 0, 0, 0.5], ["Cr", "2i", 0.372, 0.6812, 0.2303], ["As", "2i", 0.1821, 0.4723, 0.8133], ["As", "2i", 0.4884, 0.2412, 0.3328], ["O", "2i", 0.0815, 0.6771, 0.2744], ["O", "2i", 0.2241, 0.6441, 0.9891], ["O", "2i", 0.2346, 0.6409, 0.6665], ["O", "2i", 0.3212, 0.3707, 0.2201], ["O", "2i", 0.3334, 0.2939, 0.8126], ["O", "2i", 0.4142, 0.9924, 0.2258], ["O", "2i", 0.4688, 0.256, 0.5285]]}}, "notes_on_the_results": {"notes": ["The lowest orders that were compared lie within 1 meV per magnetic atom of each other, so in this method the crystal would order only below about 10 K, if at all, unless other pairs of spins couple more strongly.", "Through its 6 O, Cr shares corners with 6 As. Through its 4 O, each As shares corners with 3 Cr and 1 As (As–O–As 119°). That count leaves out Rb.", "Occupations of the d shells' natural orbitals, out of 1 for each spin, with U = 1 eV on Cr: Cr, majority 0.97 × 3, 0.28, 0.27 and minority 0.22 × 2, 0.09, 0.08 × 2.", "The band gap is indirect, from the zone-boundary point k = (0, 0, 0.5) to Γ. The least direct gap lies at Γ. Here k is in the reciprocal axes of the conventional cell."]}, "run_times": {"relaxation_and_ground_state": ["The learned potential PET-OMat, first guess at the structure, which DFT may not use (22 atoms): 11 s on 4 vCPUs (Intel Xeon).", "r²SCAN+U single point, 24 runs (spin-polarised): from 5 s (44 atoms, 9 k-points, light settings) to 62 s (22 atoms, 120 k-points) on 16 vCPUs, summing to 6.4 min.", "r²SCAN+U single point, 3 runs (22 atoms, 18 k-points, light settings): from 10 s to 29 s (spin-polarised) on 4 vCPUs (Intel Xeon), summing to 55 s.", "r²SCAN+U relaxation (22 atoms, 36 k-points, spin-polarised, 7 steps): 16 s on 16 vCPUs (AMD EPYC).", "r²SCAN+U single point with band energies, 2 runs (22 atoms, 120 k-points, spin-polarised): 90 s (bands at 44 k-points) and 2.0 min (bands at 154 k-points) on 16 vCPUs (Intel Xeon).", "Together these used 2.8 vCPU-hours."]}}